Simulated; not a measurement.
{"formula": "ScNbPd2Sn2", "space_group": "Pmn2_1", "property": "effective masses", "method": {"name": "r²SCAN without spin–orbit coupling or phonons, as the bare bands' conductivity masses, averaged over each edge's carriers at 300 K", "program": "The DFT code and BoltzTraP2 26.3.1", "known_error": "In our tests against HSE06 with spin–orbit coupling, r²SCAN's mean masses were 8% off for the electrons of 12 semiconductors and 13% off for the holes of nine, which were mostly too light."}, "notes": ["A carrier's mass is the harmonic mean over directions.", "The distance to the next band is the least at one k-point, among the states within 0.1 eV of the edge.", "Coordinates of k are in the reciprocal axes of the conventional cell.", "The remaining notes are on the crystal's structure and ground state.", "In an intermetallic compound, boride, carbide or silicide of a transition metal, the gap in r²SCAN can be too wide as well as too narrow."], "caution": "The crystal's structure or ground state is in some doubt; see the notes after the results.", "values": {"electron_mass_mₑ": 0.9, "electron_masses_by_direction_mₑ": {"along c": 0.64, "along a": 0.91, "along b": 1.5}, "electron_density_of_states_mass_mₑ": 1.5, "effective_density_of_conduction_states_at_300_K_per_cm3": 4.7e+19, "conduction_bottom_at": "zone-boundary point k = (0.5, 0, 0)", "distance_to_the_next_conduction_band_eV": 0.0, "hole_mass_mₑ": 0.91, "hole_masses_by_direction_mₑ": {"along a": 0.46, "along c": 1.1, "along b": 4.0}, "hole_density_of_states_mass_mₑ": 1.2, "effective_density_of_valence_states_at_300_K_per_cm3": 3.4e+19, "valence_top_at": "zone-boundary point k = (0, 0.5, 0)", "distance_to_the_next_valence_band_eV": 0.0}, "structure": {"cell": {"a": 4.429, "b": 8.897, "c": 6.283}, "sites": [["Sc", "2a", 0, 0.1219, 0], ["Nb", "2a", 0, 0.6265, 0.0069], ["Pd", "2a", 0, 0.3834, 0.2615], ["Pd", "2a", 0, 0.8659, 0.2456], ["Sn", "2a", 0, 0.1254, 0.4949], ["Sn", "2a", 0, 0.6259, 0.5109]], "relaxed_in": "r²SCAN", "starting_structure": "a calculated one from the Open Quantum Materials Database"}, "ground_state": {"method": "r²SCAN", "program": "dft", "energy_above_hull_meV_per_atom": 12, "magnetic_order": "none"}, "notes_on_the_results": {"notes": ["Two bands meet at the conduction bottom.", "The remaining notes are on the crystal's structure and ground state.", "The crystal lies 12 meV per atom above another structure of this formula, one from our own calculations in space group I-42d."]}, "run_times": {"this_property": ["r²SCAN single point with band energies, 2 runs (12 atoms, 96 k-points): 20 s (bands at 1 k-point) and 35 s (bands at 48 k-points) on 4 vCPUs (AMD EPYC).", "r²SCAN single point with band energies, 5 runs (12 atoms, 96 k-points): from 20 s (bands at 132 k-points) to 42 s (bands at 239 k-points) on 16 vCPUs (AMD EPYC), summing to 2.6 min.", "BoltzTraP2, band interpolation and Boltzmann transport (12 atoms, 7 bands, 638 irreducible k-points): 22 s on 4 vCPUs (AMD EPYC).", "Together these used 47 vCPU-minutes."]}}